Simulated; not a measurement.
{"material": "amorphous Zn₀.₈Al₀.₂O₁.₁ on GaSb", "family": "amorphous insulators on silicon, germanium and other cubic channels", "design": {"channel": "GaSb", "host": "Zn", "guest": "Al", "share": 0.2, "nitrogen": 0}, "what": "one cell of amorphous Zn₀.₈Al₀.₂O₁.₁", "formula": "Al14Zn56O77", "method": "Quenched from the melt with the learned potential PET-MAD, which also gave the vibrations, and relaxed with its cell in r²SCAN (our DFT code). The gap with vibrations is from one snapshot, so its difference from the gap at rest is noisy. A gap is at Γ. It passes over one filled level for every 20 anions, and up to as many empty ones that are spread over fewer than ten atoms. The optical permittivity is from r²SCAN in VASP.", "check_against_measurements": {"summary": "This method failed its check, against internal photoemission from one group on 12 channels and photoemission from seven groups on silicon. Between channels, a change in the insulator's conduction edge over the channel's valence edge was 0.68 eV off (root mean square), where 0.5 was allowed and predicting no change gives 0.70. A change of insulator was 0.69 eV off for electrons, against 0.64, and 0.87 for holes, against 0.92. Without silica, both were about twice as far off as predicting no change. Against internal photoemission, the conduction edges of insulators other than silica lay 0.5 eV too low on silicon, on average, and 0.5 eV too high on germanium. Barriers for holes were 0.7 eV too high on average, and Al₂O₃'s and HfO₂'s on silicon 0.9 to 2.3 eV too high. Nine of the alloy channels weren't compared, SiGe among them. The channel's gap, which the barrier for electrons subtracts, is unchecked, as are the density, the permittivity and the bonds.", "properties": {}}, "caveats": ["By our own rule, a cell is partly crystallised if its cations' strongest Bragg peak is over half a perfect crystal's. Glassy ones have 0.15 to 0.4 of it, and some lie between.", "The hybrid's gaps of these glasses can miss those of real films by about 2 eV either way. Silica's is 9.9 eV against a measured 8.9 (Afanas'ev and Stesmans, 2000)."], "quench_ps": 15.6, "partly_crystallised": false, "density_g_cm3": 4.505, "optical_permittivity_zz": 3.465, "gap_ev": {"r2scan": 1.709, "hse06": 2.935, "dielectric_dependent_pbe0": 4.038, "dielectric_dependent_pbe0_with_vibrations": 3.913}, "cations": {"Al": {"anions_around": 4.0, "median_bond_angstrom": 1.766}, "Zn": {"anions_around": 3.857, "median_bond_angstrom": 1.97}}, "largest_force_left_ev_angstrom": 0.034, "structure_from_learned_potential": {"lattice_angstrom": [[12.526, 0.0, 0.0], [0.0, 12.526, 0.0], [0.0, 0.0, 12.526]], "sites_fractional": [["Zn", 0.5681, 0.2459, 0.8212], ["Zn", 0.9361, 0.8305, 0.2187], ["O", 0.5769, 0.3981, 0.0691], ["O", 0.7439, 0.5167, 0.777], ["O", 0.9543, 0.5493, 0.9497], ["O", 0.8088, 0.4491, 0.5587], ["O", 0.5616, 0.7208, 0.8591], ["O", 0.2414, 0.3653, 0.4669], ["Zn", 0.3215, 0.0996, 0.466], ["O", 0.8807, 0.8698, 0.5824], ["O", 0.6654, 0.9608, 0.8427], ["Zn", 0.1875, 0.5452, 0.492], ["O", 0.1401, 0.1135, 0.0976], ["Zn", 0.1157, 0.6657, 0.7245], ["O", 0.4389, 0.9664, 0.9223], ["O", 0.9959, 0.4086, 0.3591], ["O", 0.4229, 0.6098, 0.6979], ["Zn", 0.936, 0.5023, 0.6359], ["Zn", 0.3768, 0.037, 0.8013], ["Al", 0.1053, 0.979, 0.1251], ["Zn", 0.1968, 0.1186, 0.9606], ["O", 0.2468, 0.57, 0.1956], ["Zn", 0.4087, 0.6799, 0.8347], ["O", 0.4504, 0.769, 0.5351], ["Al", 0.2315, 0.7874, 0.9851], ["O", 0.5834, 0.8042, 0.0622], ["O", 0.4544, 0.3605, 0.8328], ["O", 0.0853, 0.6178, 0.3953], ["Zn", 0.7249, 0.8573, 0.5872], ["Zn", 0.9759, 0.2537, 0.6895], ["Zn", 0.4271, 0.0569, 0.2638], ["Al", 0.5497, 0.7126, 0.4516], ["Zn", 0.8625, 0.4486, 0.8573], ["O", 0.3345, 0.1592, 0.9136], ["Zn", 0.6045, 0.0244, 0.7179], ["Zn", 0.481, 0.4645, 0.1873], ["O", 0.7835, 0.2468, 0.3758], ["O", 0.8104, 0.3832, 0.9899], ["O", 0.6367, 0.2852, 0.6863], ["O", 0.4755, 0.7149, 0.3323], ["Zn", 0.0671, 0.9136, 0.8818], ["Al", 0.7194, 0.8287, 0.0762], ["O", 0.4353, 0.0006, 0.4245], ["O", 0.973, 0.5692, 0.1932], ["Al", 0.1212, 0.7513, 0.3645], ["O", 0.7082, 0.5822, 0.0097], ["Zn", 0.4871, 0.7755, 0.1825], ["Zn", 0.3121, 0.3267, 0.3274], ["Al", 0.3177, 0.3251, 0.5773], ["Zn", 0.4655, 0.4857, 0.4643], ["O", 0.3808, 0.2036, 0.5555], ["Zn", 0.034, 0.1397, 0.4734], ["O", 0.1773, 0.3493, 0.2287], ["O", 0.8544, 0.1325, 0.9436], ["Zn", 0.6686, 0.0647, 0.1868], ["Al", 0.044, 0.3118, 0.2628], ["O", 0.1735, 0.0706, 0.514], ["Zn", 0.1104, 0.6461, 0.1526], ["Al", 0.7087, 0.4533, 0.0612], ["Zn", 0.2731, 0.8508, 0.2134], ["O", 0.9155, 0.9418, 0.8728], ["Zn", 0.9516, 0.0885, 0.8262], ["O", 0.1556, 0.9029, 0.0149], ["Zn", 0.8036, 0.0967, 0.3835], ["Zn", 0.5152, 0.2302, 0.6145], ["O", 0.3555, 0.4033, 0.0966], ["Zn", 0.1505, 0.9747, 0.3985], ["O", 0.7967, 0.7868, 0.9675], ["O", 0.332, 0.5871, 0.4838], ["Zn", 0.3529, 0.6168, 0.0819], ["O", 0.6888, 0.0043, 0.3296], ["O", 0.2611, 0.767, 0.3535], ["O", 0.9691, 0.9546, 0.1358], ["Zn", 0.7347, 0.8462, 0.3277], ["Zn", 0.4421, 0.4247, 0.9728], ["Zn", 0.7898, 0.865, 0.8304], ["Zn", 0.9625, 0.4516, 0.085], ["Al", 0.0989, 0.5591, 0.941], ["O", 0.0874, 0.4806, 0.5863], ["O", 0.4166, 0.5747, 0.947], ["Zn", 0.3261, 0.2698, 0.8158], ["Zn", 0.1924, 0.1482, 0.2386], ["O", 0.5182, 0.1173, 0.1512], ["Zn", 0.7914, 0.3212, 0.244], ["O", 0.1396, 0.6789, 0.0002], ["Zn", 0.8588, 0.3334, 0.4686], ["Zn", 0.4443, 0.468, 0.7268], ["Zn", 0.7055, 0.0734, 0.9417], ["Zn", 0.5831, 0.9834, 0.4523], ["O", 0.7528, 0.4632, 0.195], ["O", 0.7331, 0.2078, 0.1498], ["Zn", 0.4644, 0.0877, 0.0055], ["O", 0.2467, 0.3278, 0.7013], ["O", 0.2444, 0.7316, 0.6439], ["Zn", 0.9079, 0.7556, 0.6676], ["Zn", 0.7994, 0.6103, 0.2203], ["Al", 0.941, 0.8989, 0.4625], ["Zn", 0.5913, 0.2475, 0.0945], ["O", 0.2958, 0.7844, 0.8588], ["O", 0.5932, 0.1778, 0.9527], ["O", 0.8807, 0.8337, 0.3581], ["Zn", 0.5489, 0.8659, 0.9146], ["O", 0.8474, 0.5875, 0.3699], ["Zn", 0.7104, 0.4114, 0.6759], ["Zn", 0.6755, 0.6523, 0.7858], ["O", 0.7324, 0.9717, 0.0759], ["O", 0.6528, 0.807, 0.4515], ["Al", 0.2266, 0.4392, 0.1343], ["O", 0.9674, 0.6312, 0.706], ["Zn", 0.1284, 0.4261, 0.7286], ["O", 0.4174, 0.9059, 0.2371], ["O", 0.3201, 0.7689, 0.0911], ["O", 0.4185, 0.4417, 0.3247], ["Zn", 0.8427, 0.6474, 0.9683], ["Zn", 0.565, 0.6459, 0.0058], ["O", 0.9962, 0.1087, 0.6799], ["O", 0.099, 0.8202, 0.767], ["O", 0.6561, 0.9946, 0.5831], ["O", 0.1786, 0.9733, 0.2491], ["O", 0.1254, 0.4588, 0.0376], ["Zn", 0.7376, 0.5515, 0.4618], ["O", 0.1089, 0.0665, 0.8512], ["Zn", 0.8833, 0.9899, 0.0193], ["O", 0.9449, 0.3157, 0.1615], ["O", 0.0749, 0.8523, 0.4504], ["Zn", 0.1414, 0.0512, 0.6856], ["Zn", 0.0907, 0.3593, 0.4813], ["O", 0.156, 0.5456, 0.8165], ["O", 0.9654, 0.3867, 0.7543], ["O", 0.0719, 0.1939, 0.3291], ["Zn", 0.3428, 0.6234, 0.321], ["O", 0.4397, 0.3982, 0.589], ["O", 0.7737, 0.7632, 0.1904], ["O", 0.7518, 0.767, 0.7159], ["O", 0.9297, 0.0356, 0.4357], ["O", 0.0798, 0.7727, 0.2314], ["O", 0.2707, 0.9689, 0.7135], ["O", 0.3249, 0.1693, 0.3142], ["Al", 0.236, 0.8361, 0.7398], ["O", 0.5926, 0.5803, 0.4799], ["Zn", 0.3958, 0.8494, 0.3955], ["Al", 0.3619, 0.6775, 0.5911], ["Al", 0.9773, 0.5475, 0.335], ["O", 0.9807, 0.2715, 0.5367], ["Zn", 0.8518, 0.2427, 0.0477], ["O", 0.4935, 0.1261, 0.7387], ["O", 0.4974, 0.6131, 0.1466]]}, "structure_after_r2scan": {"lattice_angstrom": [[12.186, 0.084, 0.12], [0.084, 12.573, 0.017], [0.12, 0.017, 12.682]], "sites_fractional": [["Zn", 0.5693, 0.2455, 0.8207], ["Zn", 0.9334, 0.8316, 0.2211], ["O", 0.5792, 0.3975, 0.0644], ["O", 0.7406, 0.5139, 0.779], ["O", 0.9576, 0.5481, 0.9452], ["O", 0.8102, 0.4512, 0.5611], ["O", 0.5619, 0.7225, 0.858], ["O", 0.2445, 0.3672, 0.4651], ["Zn", 0.3227, 0.1018, 0.4633], ["O", 0.892, 0.8735, 0.5846], ["O", 0.6591, 0.9635, 0.8487], ["Zn", 0.1881, 0.5436, 0.4863], ["O", 0.136, 0.1148, 0.0985], ["Zn", 0.1223, 0.647, 0.7171], ["O", 0.4274, 0.9653, 0.9249], ["O", 0.9944, 0.4091, 0.3614], ["O", 0.4209, 0.6109, 0.6975], ["Zn", 0.9334, 0.5098, 0.6397], ["Zn", 0.3648, 0.0327, 0.8046], ["Al", 0.1042, 0.9804, 0.1258], ["Zn", 0.1879, 0.1221, 0.9602], ["O", 0.2471, 0.5667, 0.1906], ["Zn", 0.4075, 0.6791, 0.8337], ["O", 0.4449, 0.7721, 0.535], ["Al", 0.2268, 0.7885, 0.9811], ["O", 0.5829, 0.801, 0.06], ["O", 0.4536, 0.3624, 0.8303], ["O", 0.0863, 0.6159, 0.3902], ["Zn", 0.7344, 0.8598, 0.5955], ["Zn", 0.9683, 0.2542, 0.6872], ["Zn", 0.4293, 0.0513, 0.264], ["Al", 0.5537, 0.7157, 0.4594], ["Zn", 0.8629, 0.4502, 0.8598], ["O", 0.3298, 0.1608, 0.9143], ["Zn", 0.5971, 0.0251, 0.7252], ["Zn", 0.4835, 0.4624, 0.1832], ["O", 0.7818, 0.2489, 0.378], ["O", 0.8195, 0.3854, 0.9964], ["O", 0.6448, 0.2784, 0.6877], ["O", 0.4912, 0.7126, 0.3361], ["Zn", 0.0659, 0.9205, 0.8798], ["Al", 0.7194, 0.8305, 0.0798], ["O", 0.4324, 0.995, 0.4221], ["O", 0.9711, 0.5662, 0.1912], ["Al", 0.1248, 0.7481, 0.3572], ["O", 0.7127, 0.5843, 0.0133], ["Zn", 0.4995, 0.7693, 0.189], ["Zn", 0.3155, 0.3273, 0.3256], ["Al", 0.3233, 0.3236, 0.5719], ["Zn", 0.4691, 0.4866, 0.4652], ["O", 0.3944, 0.2068, 0.5401], ["Zn", 0.031, 0.1406, 0.4699], ["O", 0.1787, 0.3492, 0.2296], ["O", 0.8525, 0.1353, 0.9506], ["Zn", 0.6655, 0.0656, 0.1902], ["Al", 0.0426, 0.3119, 0.2655], ["O", 0.1723, 0.0695, 0.5119], ["Zn", 0.1088, 0.6447, 0.148], ["Al", 0.711, 0.4556, 0.0633], ["Zn", 0.2785, 0.8482, 0.2065], ["O", 0.9104, 0.9484, 0.8752], ["Zn", 0.9446, 0.0941, 0.8277], ["O", 0.1488, 0.9046, 0.0121], ["Zn", 0.8025, 0.0984, 0.3804], ["Zn", 0.5224, 0.2268, 0.6145], ["O", 0.3603, 0.3956, 0.097], ["Zn", 0.1518, 0.9786, 0.3925], ["O", 0.8056, 0.7906, 0.9754], ["O", 0.3347, 0.5879, 0.4845], ["Zn", 0.3505, 0.6203, 0.0798], ["O", 0.6854, 0.0058, 0.332], ["O", 0.2686, 0.7575, 0.3417], ["O", 0.9644, 0.9581, 0.142], ["Zn", 0.7327, 0.8493, 0.3322], ["Zn", 0.4415, 0.4236, 0.9696], ["Zn", 0.7857, 0.8653, 0.8384], ["Zn", 0.9621, 0.449, 0.0831], ["Al", 0.1047, 0.5547, 0.9387], ["O", 0.0903, 0.4822, 0.5885], ["O", 0.4182, 0.5753, 0.947], ["Zn", 0.3334, 0.2607, 0.8062], ["Zn", 0.1952, 0.1499, 0.2341], ["O", 0.5126, 0.1158, 0.1463], ["Zn", 0.7839, 0.3231, 0.2472], ["O", 0.1395, 0.6761, 0.9962], ["Zn", 0.8574, 0.3374, 0.4672], ["Zn", 0.4413, 0.4688, 0.7254], ["Zn", 0.7021, 0.073, 0.9467], ["Zn", 0.5805, 0.976, 0.4627], ["O", 0.7447, 0.4646, 0.1976], ["O", 0.7286, 0.2089, 0.1549], ["Zn", 0.4567, 0.0896, 0.0024], ["O", 0.2482, 0.3162, 0.6939], ["O", 0.2369, 0.7288, 0.6428], ["Zn", 0.9381, 0.7805, 0.6894], ["Zn", 0.7927, 0.611, 0.2212], ["Al", 0.9451, 0.8968, 0.4611], ["Zn", 0.5858, 0.2471, 0.093], ["O", 0.2867, 0.7837, 0.8524], ["O", 0.588, 0.1797, 0.952], ["O", 0.8818, 0.8288, 0.3623], ["Zn", 0.5418, 0.865, 0.9189], ["O", 0.8438, 0.5888, 0.367], ["Zn", 0.7106, 0.4094, 0.6785], ["Zn", 0.6822, 0.6553, 0.7831], ["O", 0.7283, 0.9724, 0.0785], ["O", 0.6556, 0.8124, 0.4622], ["Al", 0.2284, 0.4367, 0.1333], ["O", 0.9686, 0.6359, 0.7069], ["Zn", 0.1293, 0.4176, 0.7275], ["O", 0.4247, 0.9003, 0.2366], ["O", 0.3195, 0.7715, 0.0819], ["O", 0.4215, 0.448, 0.3241], ["Zn", 0.8495, 0.6511, 0.9698], ["Zn", 0.5648, 0.6462, 0.0028], ["O", 0.986, 0.109, 0.6808], ["O", 0.0828, 0.8241, 0.7628], ["O", 0.6519, 0.9938, 0.5917], ["O", 0.183, 0.9724, 0.2443], ["O", 0.1281, 0.4555, 0.0358], ["Zn", 0.7405, 0.556, 0.4682], ["O", 0.1069, 0.072, 0.8471], ["Zn", 0.8838, 0.9905, 0.0223], ["O", 0.9436, 0.3156, 0.1658], ["O", 0.0834, 0.8515, 0.4429], ["Zn", 0.1357, 0.0527, 0.6801], ["Zn", 0.0897, 0.3618, 0.4846], ["O", 0.1656, 0.5347, 0.8155], ["O", 0.9639, 0.3859, 0.7527], ["O", 0.0705, 0.1927, 0.3274], ["Zn", 0.3562, 0.6164, 0.3169], ["O", 0.4439, 0.3991, 0.5896], ["O", 0.769, 0.7661, 0.1953], ["O", 0.7627, 0.7713, 0.7226], ["O", 0.9315, 0.0325, 0.4296], ["O", 0.0804, 0.7708, 0.2274], ["O", 0.2644, 0.9654, 0.7105], ["O", 0.3267, 0.1701, 0.3123], ["Al", 0.2249, 0.834, 0.7355], ["O", 0.5926, 0.5838, 0.493], ["Zn", 0.3946, 0.8453, 0.3923], ["Al", 0.3601, 0.6765, 0.5906], ["Al", 0.9766, 0.5471, 0.3314], ["O", 0.9797, 0.2707, 0.5365], ["Zn", 0.854, 0.2418, 0.0556], ["O", 0.4816, 0.1312, 0.7408], ["O", 0.4952, 0.6127, 0.1473]]}, "run_times": ["r²SCAN and HSE06 on the channel's crystal in our DFT code (8 atoms): 64 s on 16 vCPUs (AMD EPYC).", "melt, quench and vibrations of the glass with PET-MAD, 6 runs (147 atoms): 2,968 to 3,508 s each on 4 vCPUs (AMD EPYC, Intel Xeon).", "r²SCAN relaxation of the glass in our DFT code, 6 runs (147 atoms): 330 to 1,006 s each on 16 vCPUs (Intel Xeon).", "levels of the glass in our DFT code, once with HSE06 and twice with dielectric-dependent PBE0, 6 runs (147 atoms): 983 to 1,627 s each on 16 vCPUs (Intel Xeon).", "melt and quench of the insulator on the channel with PET-MAD, 10 runs (310 atoms): 1,059 to 1,862 s each on 16 vCPUs (AMD EPYC, Intel Xeon).", "r²SCAN relaxation of the stack in our DFT code, 10 runs (310 atoms): 411 to 1,276 s each on 16 vCPUs (AMD EPYC, Intel Xeon)."]}